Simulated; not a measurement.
{"material": "amorphous SiO₂/largely crystalline HfO₂ with an oxide layer of 75% Li and 25% Na", "family": "dipole layers between amorphous silica and largely crystalline hafnia", "design": {"dopant": "Li", "codopant": "Na", "share": 25}, "added_cations_1e14_per_cm2": {"Li": 5.44, "Na": 1.81}, "method": "Learned potentials made this structure. NEP89 quenched the two films, and PET-MAD relaxed them, and then, with every mass set to 25 u, melted the middle of the stack at 5000 K, held it at 3200 K for 4.5 ps, cooled it to 1400 K in 9 ps and then to 100 K, and relaxed it. r²SCAN at 500 eV (PAW, Γ point, dipole correction) then relaxed it for up to 12 steps, towards 0.12 eV/Å. Atoms tagged 0 stayed where the potentials put them, and those tagged 2 moved as one body. The undoped stacks' and crystalline oxides' values were calculated beforehand in the DFT code, with the same PAW files. A threshold shift is the vacuum step of a blank, which is the same stack with a layer of HfO₂, less this stack's.", "check_against_measurements": "This method missed its check: for six elements, differences between mean shifts were 0.32 V off, where 0.25 was allowed and predicting no change gives 0.44. That supports a large change's direction, and not its size. The other quantities are unchecked. No measured shift was compared for Li. No measured shift was compared for Na.", "limits": "There is no silicon channel, gate metal or fixed charge, and the layer was put at the interface by hand. The potentials have no explicit long-range electrostatics. PET-MAD's energies favour large dipoles more than r²SCAN's do, so it probably exaggerates differences between layers. The slab's free faces can set its gap. The melt's height is fixed by an assumed volume for each oxide, which the added thickness mostly repeats.", "note": "This is one small glass. Its step scatters from glass to glass by 0.6 to 1.2 V, depending on the layer, so only the mean of many is a prediction. A state's shares are as the DFT code divides it among the atoms, and another division would give other shares.", "zero_of_the_shifts": "The blank only adds HfO₂ to HfO₂, which should shift nothing, yet its vacuum step lies 0.26 ± 0.05 V from that of the stack with no layer, for an unknown cause. So the zero of these shifts is unsure by about that much, and those from the blank were mostly more negative than the measured ones.", "threshold_shift_of_all_cells_V": {"mean": -1.028, "standard_error": 0.078, "cells": 127, "mean_from_the_stack_with_no_layer": -0.762}, "r2SCAN": {"vacuum_step_hafnia_less_silica_eV": 0.369, "slab_gap_eV": 3.801, "highest_filled_state_shares": {"Si": 0.0, "O": 0.95, "Hf": 0.05, "Na": 0.0, "Li": 0.0}, "lowest_empty_state_shares": {"Si": 0.11, "O": 0.56, "Hf": 0.28, "Na": 0.01, "Li": 0.04}, "threshold_shift_V": -2.222, "largest_force_left_eV_per_angstrom": 0.103, "dopants": {"Li": {"effective_coordination_number": 2.91, "oxygen_bond_angstrom": 1.942, "share_of_its_oxygens_on_Si": 0.71, "share_of_its_oxygens_on_Hf": 0.35}, "Na": {"effective_coordination_number": 3.94, "oxygen_bond_angstrom": 2.391, "share_of_its_oxygens_on_Si": 0.25, "share_of_its_oxygens_on_Hf": 0.88}}, "Si_O_Si_bridges": 41, "oxygens_on_one_Si": 15, "O_O_bonds": 0}, "structure_from_the_learned_potentials": {"cell_angstrom": [10.5, 10.5, 27.0], "elements": "Si Si Si O O O O O Si O O O O O O O O O Si O Si O O O Si O O O O O Si O Si O O Si Si O Si Si Si O O O Si O O O Si O O Si O Si Si O O O O O O O O Si O O O Si Si O Si Si Hf O O Hf Hf O Hf O O O O O O Hf O Hf O Hf Hf O O Hf Hf O O O O Hf O O Hf O O O O Hf Hf Hf O Hf O O O O O Hf O O O O O Hf O Hf Hf O Hf O O O Hf O Hf O O O O O Hf O O O O Na Li O O Li O Li Li Li Li Na", "tags": "101000110010010110110100101010110101100011110110011011010001100101011000122122212221121222221212122211121121112211112121112121221111222221211121111111111111", "positions_angstrom": [[6.074, 8.139, 11.122], [5.356, 6.507, 5.702], [3.985, 1.528, 9.347], [4.18, 5.397, 5.541], [1.628, 4.806, 5.47], [1.114, 8.47, 7.636], [3.969, 2.946, 10.076], [8.911, 2.814, 11.306], [8.049, 5.33, 5.914], [6.78, 2.412, 8.367], [8.533, 6.833, 15.957], [6.089, 2.103, 5.85], [2.906, 4.525, 7.765], [6.447, 3.758, 10.84], [0.042, 10.028, 5.838], [0.478, 1.566, 12.714], [7.408, 7.169, 11.16], [6.75, 5.894, 5.109], [3.079, 5.574, 9.063], [6.716, 9.653, 11.32], [1.043, 8.726, 6.044], [5.514, 8.12, 9.587], [2.514, 9.02, 5.485], [9.442, 9.755, 8.17], [0.967, 1.468, 9.262], [4.476, 9.098, 7.388], [3.23, 7.75, 14.426], [7.927, 3.803, 6.422], [0.47, 7.332, 14.95], [8.487, 1.21, 6.619], [0.028, 2.58, 11.392], [2.479, 0.941, 9.247], [0.017, 8.71, 8.794], [0.597, 3.98, 12.129], [3.513, 2.834, 5.828], [0.77, 0.994, 14.294], [8.794, 7.227, 12.022], [0.571, 7.324, 5.384], [4.574, 1.642, 6.202], [4.758, 7.742, 8.222], [7.455, 3.092, 11.94], [10.069, 6.315, 11.568], [5.025, 0.24, 13.136], [6.83, 1.613, 12.324], [0.358, 5.767, 5.823], [0.862, 2.963, 9.919], [0.764, 9.045, 10.132], [5.62, 6.753, 7.285], [9.351, 6.058, 8.348], [1.835, 5.574, 10.194], [9.106, 4.797, 9.255], [4.083, 9.208, 5.808], [4.497, 5.336, 9.82], [0.969, 5.486, 11.617], [9.804, 0.37, 7.042], [9.606, 7.428, 9.114], [4.896, 7.964, 5.083], [0.142, 5.61, 7.443], [4.504, 1.344, 7.806], [5.07, 0.716, 10.31], [4.352, 4.468, 12.336], [0.369, 1.413, 7.746], [4.37, 0.25, 5.384], [4.804, 4.119, 10.893], [9.456, 5.36, 5.087], [1.826, 5.968, 12.96], [3.315, 7.041, 8.389], [1.75, 7.294, 13.954], [5.851, 0.44, 11.74], [8.207, 6.273, 7.234], [3.06, 4.377, 6.142], [7.349, 2.369, 6.831], [2.333, 4.627, 17.929], [10.026, 5.174, 21.861], [6.529, 7.981, 21.916], [8.148, 7.568, 17.805], [1.279, 9.132, 21.485], [10.028, 10.424, 21.862], [8.276, 3.882, 21.49], [0.431, 2.161, 15.327], [1.278, 7.663, 20.095], [1.276, 5.138, 19.903], [3.026, 5.175, 21.856], [10.266, 10.227, 14.191], [10.458, 0.942, 10.458], [3.028, 1.299, 20.386], [2.47, 10.435, 11.772], [8.279, 9.132, 21.49], [6.524, 2.732, 21.917], [6.526, 1.296, 20.392], [1.277, 3.883, 21.484], [8.275, 2.411, 20.103], [6.51, 1.403, 18.277], [3.028, 6.549, 20.386], [5.92, 4.704, 17.114], [4.786, 10.388, 19.904], [6.562, 6.327, 18.145], [3.028, 7.985, 21.912], [4.783, 5.139, 19.905], [4.778, 3.882, 21.487], [7.276, 9.523, 14.581], [2.968, 1.262, 18.203], [7.836, 5.19, 14.751], [8.278, 7.662, 20.1], [9.323, 8.729, 12.345], [8.32, 6.818, 13.542], [8.276, 5.135, 19.906], [9.506, 2.841, 16.636], [0.501, 9.926, 11.848], [3.281, 9.616, 13.279], [4.78, 7.663, 20.098], [10.025, 1.296, 20.389], [9.755, 4.529, 15.122], [7.781, 4.074, 16.654], [4.148, 3.741, 17.545], [8.064, 1.306, 15.978], [8.277, 10.386, 19.907], [6.323, 0.89, 14.909], [6.527, 5.173, 21.864], [6.912, 9.083, 17.973], [5.076, 0.079, 16.157], [9.98, 6.742, 18.207], [1.276, 10.388, 19.902], [9.022, 8.674, 14.717], [10.03, 7.984, 21.913], [0.03, 5.893, 16.44], [4.781, 9.132, 21.487], [1.275, 2.411, 20.095], [4.713, 1.676, 17.416], [9.168, 9.186, 16.728], [5.617, 2.576, 15.774], [5.969, 5.634, 15.421], [6.529, 6.546, 20.39], [4.778, 2.413, 20.097], [10.027, 6.547, 20.388], [6.528, 10.422, 21.865], [3.029, 10.425, 21.855], [7.543, 3.902, 13.3], [3.025, 2.735, 21.91], [1.888, 5.293, 16.102], [8.101, 0.178, 17.714], [2.994, 6.359, 18.305], [10.028, 2.734, 21.914], [9.815, 1.35, 18.078], [0.22, 4.104, 17.584], [5.631, 7.816, 14.62], [0.186, 4.062, 8.613], [1.504, 8.474, 12.871], [4.929, 7.947, 12.245], [4.028, 6.185, 12.811], [2.264, 0.396, 14.459], [6.489, 0.668, 8.868], [0.898, 3.984, 14.224], [7.525, 3.873, 9.23], [1.248, 0.569, 18.107], [4.648, 8.815, 18.119]]}, "structure_after_r2SCAN": {"cell_angstrom": [10.5, 10.5, 27.0], "elements": "Si Si Si O O O O O Si O O O O O O O O O Si O Si O O O Si O O O O O Si O Si O O Si Si O Si Si Si O O O Si O O O Si O O Si O Si Si O O O O O O O O Si O O O Si Si O Si Si Hf O O Hf Hf O Hf O O O O O O Hf O Hf O Hf Hf O O Hf Hf O O O O Hf O O Hf O O O O Hf Hf Hf O Hf O O O O O Hf O O O O O Hf O Hf Hf O Hf O O O Hf O Hf O O O O O Hf O O O O Na Li O O Li O Li Li Li Li Na", "tags": "101000110010010110110100101010110101100011110110011011010001100101011000122122212221121222221212122211121121112211112121112121221111222221211121111111111111", "positions_angstrom": [[6.196, 8.098, 11.068], [5.356, 6.507, 5.702], [4.004, 1.492, 9.354], [4.18, 5.397, 5.541], [1.628, 4.806, 5.47], [1.114, 8.47, 7.636], [4.028, 2.896, 10.104], [9.032, 2.874, 11.304], [8.049, 5.33, 5.914], [6.78, 2.412, 8.367], [8.655, 6.811, 15.805], [6.089, 2.103, 5.85], [2.906, 4.525, 7.765], [6.522, 3.756, 10.786], [0.042, 10.028, 5.838], [0.627, 1.567, 12.653], [7.534, 7.139, 11.037], [6.75, 5.894, 5.109], [3.134, 5.562, 9.048], [6.838, 9.617, 11.193], [1.043, 8.726, 6.044], [5.545, 8.082, 9.568], [2.514, 9.02, 5.485], [9.442, 9.755, 8.17], [0.99, 1.463, 9.248], [4.476, 9.098, 7.388], [3.353, 7.771, 14.393], [7.927, 3.803, 6.422], [0.585, 7.333, 14.816], [8.487, 1.21, 6.619], [0.136, 2.59, 11.387], [2.496, 0.923, 9.223], [0.017, 8.71, 8.794], [0.75, 3.965, 12.113], [3.513, 2.834, 5.828], [0.904, 1.0, 14.233], [8.905, 7.184, 11.932], [0.571, 7.324, 5.384], [4.574, 1.642, 6.202], [4.758, 7.742, 8.222], [7.542, 3.078, 11.869], [10.191, 6.277, 11.512], [5.15, 0.225, 13.009], [6.969, 1.559, 12.149], [0.358, 5.767, 5.823], [0.944, 2.957, 9.897], [0.803, 9.066, 10.097], [5.62, 6.753, 7.285], [9.351, 6.058, 8.348], [1.899, 5.541, 10.153], [9.123, 4.797, 9.254], [4.083, 9.208, 5.808], [4.565, 5.286, 9.756], [1.092, 5.467, 11.605], [9.804, 0.37, 7.042], [9.617, 7.426, 9.111], [4.896, 7.964, 5.083], [0.142, 5.61, 7.443], [4.504, 1.344, 7.806], [5.12, 0.642, 10.229], [4.442, 4.459, 12.303], [0.369, 1.413, 7.746], [4.37, 0.25, 5.384], [4.875, 4.098, 10.862], [9.456, 5.36, 5.087], [1.989, 5.97, 12.893], [3.315, 7.041, 8.389], [1.897, 7.295, 13.873], [5.966, 0.392, 11.618], [8.207, 6.273, 7.234], [3.06, 4.377, 6.142], [7.349, 2.369, 6.831], [2.454, 4.583, 17.698], [10.232, 5.124, 21.626], [6.735, 7.93, 21.681], [8.33, 7.584, 17.647], [1.485, 9.082, 21.25], [10.234, 10.373, 21.627], [8.483, 3.831, 21.254], [0.584, 2.178, 15.247], [1.484, 7.612, 19.859], [1.482, 5.087, 19.668], [3.232, 5.124, 21.621], [10.416, 10.219, 14.068], [10.496, 0.948, 10.45], [3.234, 1.248, 20.151], [2.591, 10.439, 11.724], [8.486, 9.08, 21.254], [6.731, 2.681, 21.682], [6.733, 1.244, 20.156], [1.483, 3.832, 21.249], [8.481, 2.36, 19.868], [6.7, 1.382, 18.05], [3.234, 6.498, 20.151], [5.994, 4.724, 17.048], [4.992, 10.337, 19.669], [6.737, 6.354, 17.973], [3.235, 7.934, 21.677], [4.989, 5.088, 19.67], [4.984, 3.831, 21.252], [7.433, 9.518, 14.437], [3.14, 1.174, 17.982], [7.887, 5.158, 14.663], [8.484, 7.611, 19.865], [9.454, 8.677, 12.274], [8.393, 6.754, 13.42], [8.483, 5.084, 19.671], [9.595, 2.849, 16.503], [0.623, 9.936, 11.832], [3.414, 9.626, 13.238], [4.986, 7.612, 19.863], [10.231, 1.245, 20.154], [9.81, 4.485, 14.979], [7.846, 4.082, 16.548], [4.242, 3.668, 17.349], [8.232, 1.321, 15.772], [8.483, 10.335, 19.672], [6.48, 0.905, 14.715], [6.733, 5.122, 21.628], [7.07, 9.079, 17.735], [5.233, 0.034, 15.932], [10.179, 6.746, 17.998], [1.482, 10.337, 19.667], [9.15, 8.638, 14.569], [10.237, 7.933, 21.677], [0.127, 5.863, 16.25], [4.987, 9.082, 21.252], [1.481, 2.36, 19.86], [4.874, 1.625, 17.222], [9.363, 9.164, 16.557], [5.745, 2.538, 15.589], [6.03, 5.644, 15.343], [6.735, 6.495, 20.155], [4.984, 2.362, 19.862], [10.233, 6.496, 20.153], [6.734, 10.372, 21.63], [3.235, 10.374, 21.62], [7.54, 3.813, 13.271], [3.232, 2.684, 21.675], [1.977, 5.206, 15.838], [8.281, 0.162, 17.492], [3.213, 6.281, 18.037], [10.234, 2.683, 21.679], [9.988, 1.325, 17.878], [0.329, 4.113, 17.42], [5.743, 7.887, 14.703], [0.298, 4.169, 8.721], [1.675, 8.462, 12.771], [5.098, 7.909, 12.229], [4.232, 6.152, 12.89], [2.398, 0.398, 14.405], [6.468, 0.635, 8.777], [1.186, 4.016, 14.302], [7.52, 3.918, 9.164], [1.428, 0.483, 17.868], [4.82, 8.767, 17.886]]}, "run_times": ["melt and quench of 2 cells with the learned potential PET-MAD, 64 runs (156 atoms): 2,222 to 4,991 s each on 4 vCPUs (AMD EPYC, Intel Xeon).", "r²SCAN relaxation, 127 runs (156 atoms): 95 to 758 s each on 16 vCPUs (AMD EPYC, Intel Xeon).", "HSE06 single point, 4 runs (156 atoms): 324 to 595 s each on 16 vCPUs (AMD EPYC, Intel Xeon)."]}